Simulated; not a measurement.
{"formula": "AgMnSnSe4", "space_group": "Imma", "property": "electric field gradients and quadrupole couplings", "method": {"name": "r²SCAN", "program": "dft", "known_error": "In our tests on 74 crystals, none a known magnet or with a U, 83 quadrupole couplings lay typically 10% from the measured ones, but small ones can be far off, and in four salts with nearly degenerate d orbitals Fe's Mössbauer splittings were mostly 1.6 to 3 times too large."}, "notes": ["The gradients are for atoms at rest. Vzz is the tensor's principal value of largest size. A coupling is the size of eQVzz/h, for the isotope's tabulated quadrupole moment Q (Stone, IAEA, INDC(NDS)-0833, 2021). A site's number counts its element's sites in the structure's order.", "Spin–orbit coupling is left out, which can move the gradients at and beside Sn. In our tests it moved some heavy elements' by next to nothing, and Bi's in Bi₂Se₃ by over half.", "The gradients are those of the magnetic state, whose order, uneven filling of the orbitals or slight distortion can give a site a gradient or an asymmetry that the structure's symmetry forbids. Where it makes a site's atoms differ, the largest is given. An NQR line leaves out the hyperfine field of that order, which would split it.", "The remaining notes are on the crystal's structure and ground state.", "Without a U, r²SCAN can turn an insulating sulfide or selenide with moments into a metal, as r²SCAN did GaV₄S₈ in our tests, though most such metals had no gap in HSE06 either.", "r²SCAN can give a metal moments that are too large, or that the real one lacks, and can choose the wrong order."], "caution": "Some of these results are doubtful; see the notes after them.", "values": {"sites": {"Ag": {"Vzz_1e21_V_per_m2": -3.1, "asymmetry": 0.48}, "Mn": {"Vzz_1e21_V_per_m2": 0.7, "asymmetry": 0.85, "Vzz_axis": "at 12° to its shortest bond (to Se)", "isotope": "55Mn", "quadrupole_coupling_size_MHz": 5.58, "highest_NQR_line_MHz": 1.51}, "Sn": {"Vzz_1e21_V_per_m2": -4.42, "asymmetry": 0.43}, "Se1": {"Vzz_1e21_V_per_m2": 10.1, "asymmetry": 0.13}, "Se2": {"Vzz_1e21_V_per_m2": 6.84, "asymmetry": 0.7}}}, "structure": {"cell": {"a": 7.796, "b": 8.001, "c": 10.918}, "sites": [["Ag", "4e", 0, 0.25, 0.6419], ["Mn", "4c", 0.25, 0.25, 0.25], ["Sn", "4a", 0, 0, 0], ["Se", "8h", 0, 0.0304, 0.2452], ["Se", "8i", 0.2399, 0.25, 0.0118]], "relaxed_in": "r²SCAN", "starting_structure": "a calculated one from the Alexandria database"}, "ground_state": {"method": "r²SCAN", "program": "dft", "energy_above_hull_meV_per_atom": 10, "magnetic_order": "ferromagnetic"}, "notes_on_the_results": {"notes": ["At Mn, a coarser mesh of k-points changes the gradient by 8%.", "By Löwdin's projections, Mn's d orbitals hold 5.33 electrons, and dxy + dx²−y² − (dxz + dyz)/2 − dz² is +0.04, with z along the axis of Vzz. These counts move charge from anions to cations, so they compare only between sites with like neighbours, and to about 0.03 electron. A positive imbalance makes Vzz more positive, but uneven p orbitals, which aren't counted, often outweigh it.", "At Ag, Sn, Se1 and Se2, a coarser mesh of k-points may change the gradient by up to a quarter, or by 0.04 × 10²¹ V/m² where it is small.", "Where the asymmetry is near 1, Vzz's sign and axis say little."]}, "run_times": {"this_property": ["r²SCAN single point with electric field gradients, 2 runs (14 atoms, spin-polarised): 65 s (288 k-points) and 85 s (8×8×8 k-mesh) on 16 vCPUs (AMD EPYC).", "r²SCAN single point (14 atoms, 288 k-points, spin-polarised): 67 s on 16 vCPUs (AMD EPYC).", "Together these used 58 vCPU-minutes."]}}